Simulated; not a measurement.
{"formula": "Mg7Si2O8(OH)6", "space_group": "P6_3", "property": "Bader charges", "method": {"name": "r²SCAN, with Bader's analysis of the density", "program": "our DFT code", "known_error": "In our tests on over 100 crystals, our DFT code's and VASP's mean charges of an element differed by 0.01 e in the median, and by about 0.3 e at most, in perchlorates, where our DFT code's match a calculation with all the electrons."}, "notes": ["Sites are numbered by element in the order of the structure's list, and are given only where an element's atoms differ by 0.05 e or more.", "A Bader charge is not an oxidation state: in a salt it's usually smaller, and in an alloy it also counts how the atoms share the space.", "Our own script averages the atoms' charges, and gives any maximum of the density on a bond between two like atoms of a non-metal or metalloid to those atoms.", "The remaining notes are on the crystal's structure and ground state.", "The measured crystal that matches it was made under high pressure, and may be only metastable at normal pressure.", "The gap in r²SCAN is typically 20 to 30% too narrow, by our tests."], "values": {"mean_charges_e": {"Mg": 1.76, "H": 0.58, "Si": 3.3, "O": -1.6}, "charges_of_unlike_sites_e": {"O1": -1.71, "O2": -1.71, "O3": -1.71, "O4": -1.48, "O5": -1.67, "O6": -1.48}, "mean_basin_volumes_Å3": {"Mg": 4.7, "H": 1.8, "Si": 2.9, "O": 14.7}}, "structure": {"cell": {"a": 7.841, "c": 9.557}, "sites": [["Mg", "2b", "1/3", "2/3", 0], ["Mg", "6c", 0.0207, 0.2442, 0.9896], ["Mg", "6c", 0.0833, 0.4555, 0.7174], ["H", "6c", 0.0271, 0.6772, 0.8651], ["H", "6c", 0.1665, 0.4567, 0.1963], ["Si", "2a", 0, 0, 0.2004], ["Si", "2b", "1/3", "2/3", 0.4284], ["O", "2a", 0, 0, 0.37], ["O", "2b", "1/3", "2/3", 0.6023], ["O", "6c", 0.0277, 0.2011, 0.6256], ["O", "6c", 0.0984, 0.476, 0.118], ["O", "6c", 0.16, 0.708, 0.3696], ["O", "6c", 0.1684, 0.7309, 0.8625]], "relaxed_in": "r²SCAN", "starting_structure": "a measured one from the Crystallography Open Database"}, "ground_state": {"method": "r²SCAN", "program": "our DFT code", "energy_above_hull_meV_per_atom": 0, "magnetic_order": "none"}, "run_times": {"this_property": ["Our DFT code, r²SCAN single point with Bader charges (58 atoms, 100 k-points): 41 s on 16 vCPUs (AMD EPYC)."]}}